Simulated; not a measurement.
{"formula": "MgZnSeS", "space_group": "P3m1", "property": "point defect", "of": {"defect": "Mg vacancy"}, "method": {"name": "HSE06 supercell at one k-point, with the atoms held where r²SCAN left them after a search in PBEsol, and corrected for its size", "program": "VASP 6.6.1, with our DFT code for the band gap and the permittivities, and pydefect 0.10.1 for the correction", "known_error": "This sort of defect wasn't checked systematically, but donors' levels deeper than 0.1 eV were 0.3 eV from measured ones on average, and anion vacancies' 0.5 eV; it binds localised holes less deeply than our study in r²SCAN, by up to 2 eV in the widest gaps."}, "notes": ["Charges from +4 to −2 were calculated, in a supercell of 48 atoms whose images lie 10.4 Å apart. There, at one mean-value k-point, away from Γ, VASP relaxed 42 defect structures with PBEsol, and then, with r²SCAN, the best at each charge that the defect held. A relaxation stops, often at its first step in the second functional, once it is predicted to gain under 4 meV more in the first or 8 meV in the second, and that gain is counted. One that runs out of steps may have up to 50 meV left. The size correction (after Kumagai and Oba) uses a static permittivity of 7.8 to 8.2 by axis.", "The remaining notes are on the crystal's structure and ground state.", "The gap in r²SCAN is typically 20 to 30% too narrow, by our tests."], "caution": "Some of these results are doubtful; see the notes after them.", "structure": {"cell": {"a": 3.995, "c": 6.586}, "sites": [["Mg", "1a", 0, 0, 0], ["Zn", "1b", "1/3", "2/3", 0.4793], ["Se", "1b", "1/3", "2/3", 0.8512], ["S", "1a", 0, 0, 0.3727]], "relaxed_in": "r²SCAN", "starting_structure": "a calculated one from the Open Quantum Materials Database"}, "values": {"host_band_gap_eV": 2.86, "stable_charges": null, "transition_levels": [{"charges": "+3/+2", "above_valence_band_eV": null, "below_conduction_band_eV": null}, {"charges": "+2/-1", "above_valence_band_eV": null, "below_conduction_band_eV": null}, {"charges": "-1/-2", "above_valence_band_eV": 1.55, "below_conduction_band_eV": 1.31}]}, "ground_state": {"method": "r²SCAN", "program": "our DFT code", "energy_above_hull_meV_per_atom": 86, "magnetic_order": "none"}, "notes_on_the_results": {"notes": ["VASP then ran HSE06 on seven of the defect's structures and on the perfect cell, with the atoms held. Those are the states that were stable in r²SCAN or might become so, and the hybrid hasn't tested any other charge. The valence-band top is the perfect cell's highest level, moved by r²SCAN's step from its k-point to the true top, and the gap of 2.9 eV is HSE06's by our DFT code.", "As the Fermi level rises through the gap, the defect's charge seems to go from +3 to +2, then −1, then −2. (+3/+2) isn't settled, and came out 0.04 eV above the valence-band top and 2.82 eV below the conduction-band bottom. (+2/−1) isn't settled: at a charge of 0, a further hole may well be held like the one before it, but this method can't show by how much. Whatever that state's energy, the charges +1 and −1 cross 0.84 eV above the valence-band top and 2.02 eV below the conduction-band bottom, so the acceptor level is at least that deep. The charge of +2 may not be stable at all, since the state at a charge of 0 may lie lower. (−1/−2) lies 1.55 eV above the valence-band top and 1.31 eV below the conduction-band bottom.", "Counting from the valence-band top, the study from r²SCAN's energies, in the same gap, has (+3/+2) at 0.03 eV; (+2/−1) unsettled at 0.65 eV; (−1/−2) at 1.92 eV. That study's energy at a charge of −1 isn't plain r²SCAN's, whose self-interaction tends to spread a carrier. The trapped hole's energy is taken from its orbital, as calculated in the same structure without that carrier. Not all of that study's levels are settled.", "At a charge of −2, its nearest S (at first 2.45 Å away) moves by under 0.05 Å on average, and its 3 nearest Se (at first 2.51 Å away) move about 0.2 Å inwards. At a charge of −1, with one unpaired electron and 63% of the atoms' spin on one Se, its nearest S (at first 2.45 Å away) moves by under 0.05 Å on average, and its 3 nearest Se (at first 2.51 Å away) move about 0.2 Å inwards. At a charge of +2, one Se atom nearby moves 3.0 Å, into the empty site, and then has 2 Se at 2.50 Å and 1 S at 2.62 Å. At a charge of +3, with one unpaired electron and 71% of the atoms' spin on one S and one Se, one Se atom nearby moves 2.5 Å, into the empty site, and then has 2 Se at 2.41 Å and 1 S at 2.63 Å.", "With self-interaction taken out, the study in r²SCAN traps a hole 1.92 eV from the valence-band top, at a charge of −1. Methods can differ by half an eV or more on such a carrier, even on one structure.", "At a charge of 0 or above, the vacancy's holes can bond the anions around it in many ways. So further starting structures brought those anions together, or moved one towards the empty site. The most promising new structures, if any, were also relaxed in r²SCAN, and count where it finds them clearly lower. A still lower one isn't ruled out. That near the valence-band top, and at so high a charge, (+3/+2) may not lie in the gap at all, given the error of the correction for the cell's size.", "These further numbers aren't settled. By HSE06's own states, at +4, +3, +2, +1, −1 and −2, (+2/−1) lies 0.85 eV above the valence-band top.", "At a charge of +2 and +3 it has in effect become Se on Mg's site beside a vacancy of Se. No barrier to that change was calculated, so a plain vacancy may persist, with other levels. Only the nearest neighbours are listed, so longer bonds may be left out.", "HSE06 often makes so wide a gap too narrow, by a few tenths of an eV or, in the widest, by over 2 eV, so levels may lie further from one edge or both than is given, and one just inside the true gap may be missed."]}, "run_times": {"this_property": ["Our DFT code, r²SCAN single point (4 atoms, 144 k-points): 6 s on 4 vCPUs (AMD EPYC).", "Our DFT code, HSE06 single point (4 atoms, 144 k-points): 11 s on 16 vCPUs (AMD EPYC).", "Our DFT code, r²SCAN single point with band energies (4 atoms, 243 k-points, bands at 4 k-points): 6 s on 4 vCPUs (AMD EPYC).", "Our DFT code, r²SCAN DFPT Γ-point phonons, permittivity and Born charges with their ground state (4 atoms, 196 k-points, further k-points of its own for the field's response): 20 s on 4 vCPUs (AMD EPYC).", "pydefect, finite-size charge corrections, 53 runs: 2 to 4 s each on 4 vCPUs, summing to 2.4 min.", "Its runs, timed or not, include those on the perfect crystal, and the semilocal search for the defect's structures."]}}